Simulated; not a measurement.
{"formula": "C2H5O3Re", "space_group": "P2_1/c", "property": "refractive index and optical absorption", "method": {"name": "r²SCAN+rVV10 by independent particles, moved to HSE06's gap, without excitons, local fields, phonons or spin–orbit coupling", "program": "dft", "known_error": "In our tests on three crystals of molecules or rare-gas atoms the refractive index was 6 to 9% too high, partly because their relaxed cells are denser than the measured ones."}, "notes": ["If p, d or f levels of Re form a band edge, spin–orbit coupling mixes them, which can brighten a weak or forbidden transition, though not one that parity forbids.", "The onsets rest on HSE06's gap, which is too narrow in such crystals, and leave out excitons, which lower a real edge and so take back much of that error, or reverse it. In our two tests, that gap lay 0.3 and 0.4 eV above the measured edge of absorption.", "The remaining notes are on the crystal's structure and ground state.", "In a crystal of molecules, the gap in r²SCAN+rVV10 was typically 35 to 45% narrower than by G₀W₀ in our tests."], "caution": "Some of these results are doubtful; see the notes after them.", "values": {"refractive_index_at_long_wavelengths": 1.85, "electronic_permittivity": 3.42, "refractive_index_at_589_nm": 1.89, "refractive_index_at_589_nm_by_polarisation": {"at 29° from a": 1.83, "along b": 1.9, "at 46° from c": 1.93}, "birefringence_at_long_wavelengths": 0.091, "birefringence_at_589_nm": 0.099, "abbe_number": 31, "onset_of_direct_absorption_at_1_per_μm_eV": 5.12, "onset_above_band_gap_eV": 0.07, "onset_of_direct_absorption_at_10_per_μm_eV": 5.21, "direct_absorption_at_589_nm_per_μm": 0, "efficiency_of_an_ideal_solar_cell_0.5_μm_thick_by_direct_absorption_percent": 0.0}, "structure": {"cell": {"a": 6.302, "b": 4.914, "c": 15.461, "beta": 106.46}, "sites": [["Re", "4e", 0.1876, 0.1959, 0.1869], ["H", "4e", 0.091, 0.239, 0.477], ["H", "4e", 0.273, -0.0204, 0.0046], ["H", "4e", 0.3527, 0.221, 0.4594], ["H", "4e", 0.3612, 0.5391, 0.1015], ["H", "4e", 0.4664, 0.7515, 0.8697], ["C", "4e", 0.2636, 0.2013, 0.0053], ["C", "4e", 0.3629, 0.1836, 0.5998], ["O", "4e", 0.0723, 0.6764, 0.8566], ["O", "4e", 0.1902, 0.6508, 0.6824], ["O", "4e", 0.3204, 0.1798, 0.791]], "relaxed_in": "r²SCAN+rVV10", "starting_structure": "a measured one from the Crystallography Open Database"}, "ground_state": {"method": "r²SCAN+rVV10", "program": "dft", "energy_above_hull_meV_per_atom": 213, "magnetic_order": "none"}, "notes_on_the_results": {"notes": ["Every transition is moved up by 1.03 eV, which makes the least direct gap 5.10 eV, as in HSE06. The band gap in HSE06 is 5.05 eV, and without phonons nothing is absorbed between the two.", "The transition across r²SCAN+rVV10's least direct gap, at Γ, is forbidden or nearly so: its Kane energy 2|p|²/m is under 0.01 eV. The first transition at that point whose mean Kane energy is 1 eV or more lies 0.75 eV higher.", "The polarisations' onsets lie close together: their spread, from where one reaches 1 per μm to where all do, is 0.04 eV.", "Up to 12 eV, the mean ε₂, smoothed by 0.1 eV, has peaks of 3.5 at 5.8 eV, 5.8 at 7.5 eV, 5.6 at 8.4 eV and 3.1 at 11.4 eV.", "Spin–orbit coupling, which is left out, narrows the least direct gap by 0.07 eV, and may move the onsets by as much.", "The remaining notes are on the crystal's structure and ground state.", "Its volume ends 6% smaller than in the measured structure from which it began. The calculation leaves out thermal and zero-point expansion."]}, "run_times": {"this_property": ["HSE06 single point with band energies (44 atoms, 12 k-points, bands at 8 k-points): 28 s on 16 vCPUs (Intel Xeon).", "r²SCAN+rVV10 single point with independent-particle optics (44 atoms, 40 k-points, 20-point k-mesh for the optics, 222 bands, k·p interpolation between the k-points): 40 s on 16 vCPUs (Intel Xeon).", "r²SCAN+rVV10 single point with independent-particle optics (44 atoms, 40 k-points, 1 k-point for the optics, 88 empty bands): 36 s on 16 vCPUs (Intel Xeon).", "Together these used 28 vCPU-minutes."]}}